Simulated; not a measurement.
{"subject": "A step of wet etching: the Si–Si bond of Si(SiH₃)₂(OH)–SiH₃, attacked in water by water, with 1 further water molecule", "context": "The cluster is a free molecule that stands for one site of silicon, with no lattice to hold it. The etchant is met in rinses and every aqueous bath. Clusters and etchants are crossed systematically, so this needn't be a workable etch, and one step's rate isn't a film's etch rate.", "cluster_smiles": "O[Si:1]([SiH3])([SiH3])[SiH3:2]", "etchant_smiles": "[OH2:3]", "numbered_atoms": "1 is the centre, 2 leaves it, and 3 or an atom like it attacks. Protons on N, O, S and halogens are free to move, so the names are of the starting forms.", "total_charge": 0, "method": {"search": "A learned potential (OrbMol-v2), with a correction for the solvent that we fitted to DFT, searched at random for the complexes, intermediates and saddles, with protons passing directly or by way of the other molecules. It kept only paths on which the named etchant breaks the named bond, though a water may bind the centre too, and which leave the cluster's other bonds whole. So an attack by another of the molecules, on another bond or on a capping group may be faster. Most of that search ran on a quicker network that we taught to copy the potential, which then refined the lowest. All structures are closed shells, so no path by way of radicals, or of the solid's own electrons and holes, was searched.", "structures_and_vibrations": "B3LYP-D4 in PySCF, in a C-PCM continuum of water with SMD's radii (but at least 2 Å for metals), then converged the lowest candidates, followed each saddle downhill to both its ends by relaxations in short steps, and gave the vibrations, by differences of its forces. Its basis is def2-SVP on H to F, and def2-TZVP on heavier atoms without the main groups' f functions, with diffuse functions on N, chalcogens and halogens. Every structure, vibration and energy here is from DFT or beyond. ", "energies": "Final energies are single points by PySCF, in the def2-TZVPD basis with density fitting, in SMD's continuum of water at 25 °C, with SMD18's radii for Br and I and at least 2 Å for each metal. Elements past Kr have def2's scalar-relativistic core potentials, and there is no other relativity, no spin–orbit coupling and no counterpoise correction. The second continuum is C-PCM, with 1.2 times the van der Waals radii (1.32 Å for H, and at least 2.4 Å for metals) and no surface tensions. The values in a vacuum are on the same structures. There most ions with two or more negative charges don't bind their last electrons, which only the basis holds in. CCSD(T) is a composite estimate of its basis limit in a vacuum, with ωB97M-V's solvation energy added: Hartree–Fock in quadruple zeta, MP2's correlation extrapolated from triple and quadruple zeta (both by PySCF), and Psi4's DLPNO-CCSD(T) less its local MP2 in triple zeta, with its normal cut-offs, but for a tight one on pairs and looser ones on triples. The bases are jun-cc-pV(n+d)Z for H, B to F and Al to Cl, cc-pwCVnZ for the d block, and aug-cc-pwCVnZ less its highest diffuse shell for the heavier p block, with core potentials from Cu on. The d block's outer cores and the heavier p block's d shells are correlated, and other cores are frozen. On 14 small reactions of ours, the local approximation was 0.014 eV (0.6% of their mean size) from canonical CCSD(T) on average, and at most 0.04 eV (3%), and bound every complex a little too weakly.", "charges_and_bond_orders": "Charges, Wiberg's bond orders (both in intrinsic atomic orbitals) and frontier levels are ωB97M-V's in SMD. Atoms are numbered by their lines in that point's own structure, and angles are in degrees.", "free_energies": "A free energy adds to each method's energy the zero-point and thermal terms of a rigid rotor and harmonic oscillator, with Grimme's free-rotor entropy for soft modes, at 1 mol/L. Each state is the lowest arrangement that was found for it, with no symmetry number or entropy of conformers, so values are for one bond. Changes of conformer and of hydrogen bonds, the moves of protons away from an intermediate's centre or within the reactants' and products' complexes, and a metal's uptake of water are all taken to be fast.", "barriers_and_rates": "The barrier is the largest rise in free energy along the path, from the separate reactants, their complex, or any intermediate that is reached before that rise's top. B3LYP-D4, with estimated thermal terms, judges which minima off the path are so reached. But where such a minimum seemed deep enough to raise the barrier, and its way in lay within about 30 kJ/mol of that top, ωB97M-V at 25 °C settles it for all methods. Every method's barrier is along the path that is lowest by ωB97M-V, which needn't be its own lowest. Rates are Eyring's, with no tunnelling or recrossing. The continuum is that of pure water at 25 °C at every temperature, which is a rough stand-in for a hot or concentrated bath, and its own entropy is counted in the energy. Bringing molecules together costs a gas's entropy here, so a barrier from the separate reactants probably grows too fast with temperature, by roughly 15 kJ/mol in 100 K, and these rates give no reliable activation energy."}, "known_errors": "These calculations missed their check against measurements, in every method. On 31 measured rates of molecules in water, ωB97M-V's barriers are 13 kJ/mol (17%) off on average, which is over a hundredfold in rate. It orders 49 of 53 clearly different pairs of molecules' rates rightly, but its differences are about as far off as the measured ones are large. Against 19 etch rates of Si, Ge and their compounds, each taken as one site's barrier, it's 27 kJ/mol (30%) off, and orders only 16 of 21 clear pairs rightly, so it doesn't predict selectivities. Its 22 activation energies are 30 kJ/mol (51%) too low on average. No molecule tested an oxidation, fluoride's attack on Si, or any bond of Si or Ge but Si–O, and nothing tested HfO₂, ZrO₂, a low-k film or any III–V compound but AlN. For Si–Si and Si–H bonds, ωB97M-V's barriers are 4 kJ/mol (5%) off on average against five etch rates of silicon, in baths with no oxidant. In our own tests, three new searches in place of the one, with an earlier and less thorough way of following them up, moved 102 barriers by 4 kJ/mol (6%) on average, 13 of them by over 10, and by at most 26. Converging and vibrating the structures again in a triple-zeta basis on every atom moved 21 smaller cases' barriers by 1.2 kJ/mol (1.4%) on average, and by at most 4. The forces leave out the grid's response. Adding it, on a finer grid, moved 34 structures' free energies by 0.3 kJ/mol on average (0.4% of a typical barrier), and by at most 3.", "separate_reactants": {"about": "The zero of every level is the cluster alone at 1 mol/L, and the etchant together with its waters at 27.7 mol/L, which is pure water's 55.3 shared among such clusters, each in the continuum.", "cluster": {"centre": "Si2", "centre's_charge": 0.52, "centre's_neighbours": [{"atoms": "Si2–Si5", "group": "SiH₃, which leaves", "length_ang": 2.355, "bond_order": 0.95, "charge": 0.36}, {"atoms": "Si2–O1", "group": "OH", "length_ang": 1.682, "bond_order": 0.74, "charge": -0.9, "hydrogen_bonds_accepted": 0, "angle_from_the_leaving_atom": 111}, {"atoms": "Si2–Si3", "group": "SiH₃", "length_ang": 2.348, "bond_order": 0.97, "charge": 0.39, "angle_from_the_leaving_atom": 110}, {"atoms": "Si2–Si4", "group": "SiH₃", "length_ang": 2.355, "bond_order": 0.95, "charge": 0.36, "angle_from_the_leaving_atom": 109}], "highest_filled_eV": -9.275, "lowest_empty_eV": 0.667}, "etchant_with_its_waters": {"molecules": "2 H₂O", "highest_filled_eV": -11.431}}, "mechanism": "direct: no adduct of the new group was found to lie on the path", "lowest_path_found": [{"point": "the reactants' complex", "molecules": "Si₄H₁₀O + 2 H₂O", "free_energy_at_25_C_kJ_per_mol": {"ωB97M-V": 12.6, "PBE0-D3(BJ)": 8.2, "r²SCAN-D4": 8.2, "LC-ωPBE-D3(BJ)": 13.1, "CCSD(T)": 14.4, "ωB97M-V in C-PCM": 13.4}, "energy_without_thermal_terms_by_ωB97M-V_kJ_per_mol": -28.0, "centre": "Si2", "centre's_charge": 0.52, "centre's_neighbours": [{"atoms": "Si2–Si5", "group": "SiH₃, which leaves", "length_ang": 2.356, "bond_order": 0.95, "charge": 0.35}, {"atoms": "Si2–O1", "group": "OH", "length_ang": 1.667, "bond_order": 0.76, "charge": -0.93, "hydrogen_bonds_accepted": 0, "angle_from_the_leaving_atom": 112}, {"atoms": "Si2–Si3", "group": "SiH₃", "length_ang": 2.349, "bond_order": 0.97, "charge": 0.38, "angle_from_the_leaving_atom": 109}, {"atoms": "Si2–Si4", "group": "SiH₃", "length_ang": 2.357, "bond_order": 0.94, "charge": 0.35, "angle_from_the_leaving_atom": 108}], "imaginary_modes_counted_as_real_per_cm": ["14i"]}, {"point": "saddle 1", "what": "Between the two ends of its descents, Si2–O7 forms, Si2–Si5 breaks and H8 moves from O7 to Si5.", "unstable_mode_per_cm": "105i", "that_mode_mostly_changes": ["Si5–H8", "Si2–Si5"], "free_energy_at_25_C_kJ_per_mol": {"ωB97M-V": 130.4, "PBE0-D3(BJ)": 129.6, "r²SCAN-D4": 126.5, "LC-ωPBE-D3(BJ)": 143.9, "CCSD(T)": 145.7, "ωB97M-V in C-PCM": 133.8}, "energy_without_thermal_terms_by_ωB97M-V_kJ_per_mol": 91.0, "centre": "Si2", "centre's_charge": 0.98, "centre's_neighbours": [{"atoms": "Si2–Si5", "group": "SiH₃, which leaves", "length_ang": 3.337, "bond_order": 0.2, "charge": -0.2}, {"atoms": "Si2–O1", "group": "OH", "length_ang": 1.675, "bond_order": 0.7, "charge": -0.91, "hydrogen_bonds_accepted": 0, "angle_from_the_leaving_atom": 165}, {"atoms": "Si2–Si3", "group": "SiH₃", "length_ang": 2.344, "bond_order": 0.94, "charge": 0.34, "angle_from_the_leaving_atom": 74}, {"atoms": "Si2–Si4", "group": "SiH₃", "length_ang": 2.346, "bond_order": 0.94, "charge": 0.35, "angle_from_the_leaving_atom": 78}, {"atoms": "Si2–O7", "group": "OH₂", "length_ang": 1.755, "bond_order": 0.56, "charge": -0.71, "hydrogen_bonds_accepted": 0, "angle_from_the_leaving_atom": 71}], "other_changing_bonds": [{"atoms": "Si5–H8", "length_ang": 2.374, "bond_order": 0.11}], "other_imaginary_modes_counted_as_real_per_cm": ["56i"]}, {"point": "the products' complex", "molecules": "Si₃H₈O₂ + SiH₄ + H₂O", "free_energy_at_25_C_kJ_per_mol": {"ωB97M-V": -71.8, "PBE0-D3(BJ)": -50.7, "r²SCAN-D4": -63.5, "LC-ωPBE-D3(BJ)": -59.5, "CCSD(T)": -63.1, "ωB97M-V in C-PCM": -73.0}, "energy_without_thermal_terms_by_ωB97M-V_kJ_per_mol": -105.5, "centre": "Si2", "centre's_charge": 1.07, "centre's_neighbours": [{"atoms": "Si2–Si5", "group": "SiH₄, which leaves", "length_ang": 4.198, "bond_order": 0, "charge": 0.57}, {"atoms": "Si2–O1", "group": "OH", "length_ang": 1.651, "bond_order": 0.78, "charge": -0.92, "hydrogen_bonds_accepted": 0}, {"atoms": "Si2–Si3", "group": "SiH₃", "length_ang": 2.356, "bond_order": 0.93, "charge": 0.32}, {"atoms": "Si2–Si4", "group": "SiH₃", "length_ang": 2.355, "bond_order": 0.93, "charge": 0.32}, {"atoms": "Si2–O6", "group": "OH", "length_ang": 1.669, "bond_order": 0.74, "charge": -0.91, "hydrogen_bonds_accepted": 0}]}], "barrier": {"at_25_C_kJ_per_mol": {"ωB97M-V": 130.4, "PBE0-D3(BJ)": 129.6, "r²SCAN-D4": 126.5, "LC-ωPBE-D3(BJ)": 143.9, "CCSD(T)": 145.7, "ωB97M-V in C-PCM": 133.8}, "range_over_the_methods_kJ_per_mol": 19.2, "that_range_as_percent_of_ωB97M-V's_barrier": 15, "by_ωB97M-V_it_runs": "from the separate reactants to saddle 1", "its_parts_by_ωB97M-V_kJ_per_mol": {"energy_in_a_vacuum": 124.4, "the_continuum": -33.4, "zero_point_energy": 0.4, "thermal_enthalpy": -3.1, "minus_T_times_entropy": 42.1}, "the_same_rise_by_the_structures'_B3LYP-D4_kJ_per_mol": 143.5}, "rates": [{"celsius": 25, "barrier_by_ωB97M-V_kJ_per_mol": 130.4, "log10_of_the_rate_per_second_in_pure_water": {"ωB97M-V": -10.1, "PBE0-D3(BJ)": -9.9, "r²SCAN-D4": -9.4, "LC-ωPBE-D3(BJ)": -12.4, "CCSD(T)": -12.7, "ωB97M-V in C-PCM": -10.6}}, {"celsius": 80, "barrier_by_ωB97M-V_kJ_per_mol": 138.4, "log10_of_the_rate_per_second_in_pure_water": {"ωB97M-V": -7.6, "PBE0-D3(BJ)": -7.5, "r²SCAN-D4": -7.0, "LC-ωPBE-D3(BJ)": -9.6, "CCSD(T)": -9.9, "ωB97M-V in C-PCM": -8.1}}, {"celsius": 160, "barrier_by_ωB97M-V_kJ_per_mol": 149.9, "log10_of_the_rate_per_second_in_pure_water": {"ωB97M-V": -5.1, "PBE0-D3(BJ)": -5.0, "r²SCAN-D4": -4.7, "LC-ωPBE-D3(BJ)": -6.7, "CCSD(T)": -7.0, "ωB97M-V in C-PCM": -5.5}}], "net_reaction": {"about": "That bond's reaction with the neutral reagent, between separate molecules in the continuum with no explicit water, each at 1 mol/L but for water, which is pure. Against eight measured equilibria, ωB97M-V's net reactions are 28 kJ/mol (109%) too favourable for the four in which HF replaces a borate's OH, and 6 (47%) off on average for the rest.", "smiles": "O + O[Si]([SiH3])([SiH3])[SiH3] >> O[Si](O)([SiH3])[SiH3] + [SiH4]", "free_energy_at_25_C_kJ_per_mol": {"ωB97M-V": -99.7, "PBE0-D3(BJ)": -76.8, "r²SCAN-D4": -91.1, "LC-ωPBE-D3(BJ)": -84.8, "CCSD(T)": -93.1, "ωB97M-V in C-PCM": -104.0}, "energy_without_thermal_terms_by_ωB97M-V_kJ_per_mol": -84.3}, "other_saddles_or_held_points": {"about": "These are the structures' own B3LYP-D4 energies, with no thermal terms, above the reactants' complex. None is on the paths above.", "list": [{"between": ["the products' complex", "an intermediate with the bond broken and a new group on the centre"], "is_a_saddle": true, "energy_kJ_per_mol": 130.3, "changing_bonds_ang": ["O–H 1.24", "Si–H 1.84", "O–H 1.36", "O–H 1.09"]}, {"between": ["the reactants' complex", "a side reaction's product"], "is_a_saddle": true, "energy_kJ_per_mol": 141.5, "changing_bonds_ang": ["O–H 1.05", "Si–O 2.17", "O–H 1.47"]}, {"between": ["the reactants' complex", "an intermediate with the bond broken and a new group on the centre"], "is_a_saddle": true, "energy_kJ_per_mol": 143.6, "changing_bonds_ang": ["Si–Si 3.72", "O–H 1.09", "O–H 1.36"]}]}, "starts_in_the_search": 9169, "series": ["Si–SiH₃, with OH or SiH₃ on the centre, in which what changes is the number of SiH₃ groups on the centre", "Si(OH)–SiH₃, with SiH₃ or GeH₃ on the centre, in which what changes is the number of GeH₃ groups on the centre", "M(OH) with three M′H₃ groups, one of which leaves, in which what changes is the elements M and M′", "Si(SiH₃)(OH)R–SiH₃, in which what changes is the group R on the centre", "Si(SiH₃)₂(OH)–SiH₃ with each etchant"], "structures_ang": {"the separate cluster": ["O 1.769 0.957 -0.796", "Si 0.400 0.199 -0.180", "Si 0.738 -2.098 -0.523", "Si 0.139 0.630 2.121", "Si -1.545 0.896 -1.312", "H 1.812 1.925 -0.749", "H 1.955 -2.570 0.191", "H -0.440 -2.839 0.001", "H 0.890 -2.403 -1.970", "H 1.317 0.153 2.893", "H -0.026 2.088 2.373", "H -1.073 -0.075 2.619", "H -1.761 2.358 -1.143", "H -2.724 0.178 -0.758", "H -1.449 0.602 -2.767"], "the reactants' complex": ["O -0.960 0.680 1.385", "Si -0.350 0.953 -0.142", "Si -0.764 3.203 -0.679", "Si -1.392 -0.411 -1.757", "Si 1.970 0.551 -0.235", "O 0.509 -3.339 0.731", "O 0.106 -1.422 2.656", "H -0.588 -0.103 1.879", "H -0.059 4.119 0.259", "H -2.219 3.507 -0.622", "H -0.280 3.475 -2.059", "H -1.107 -1.852 -1.509", "H -2.869 -0.231 -1.750", "H -0.884 -0.068 -3.113", "H 2.488 0.956 -1.570", "H 2.691 1.332 0.806", "H 2.283 -0.889 -0.033", "H -0.011 -4.143 0.888", "H 0.183 -3.001 -0.119", "H 0.983 -1.191 2.999", "H 0.270 -2.126 1.982"], "saddle 1": ["O -1.505 1.805 -0.637", "Si -0.240 0.724 -0.452", "Si 1.088 1.344 1.377", "Si 0.840 0.325 -2.496", "Si 1.634 -1.949 0.243", "O -3.225 -0.499 1.462", "O -1.299 -0.627 -0.084", "H -0.667 -1.375 0.142", "H 0.992 2.816 1.603", "H 2.514 1.011 1.137", "H 0.617 0.668 2.613", "H 2.308 0.443 -2.323", "H 0.411 1.346 -3.496", "H 0.508 -1.015 -3.047", "H 2.907 -1.641 -0.514", "H 1.499 -3.423 -0.099", "H 2.201 -2.070 1.644", "H -3.128 0.232 2.097", "H -1.280 2.743 -0.735", "H -2.132 -0.552 0.594", "H -4.042 -0.307 0.972"], "the products' complex": ["O 0.015 0.275 1.334", "Si -0.342 -1.174 0.627", "Si 1.235 -1.735 -1.030", "Si -2.563 -0.991 -0.136", "Si -0.492 2.758 -0.839", "O -0.211 -2.439 1.707", "O 2.610 1.015 1.272", "H 0.966 0.558 1.353", "H 0.801 -2.960 -1.756", "H 2.562 -2.008 -0.413", "H 1.392 -0.638 -2.019", "H -3.093 -2.330 -0.512", "H -3.440 -0.422 0.924", "H -2.641 -0.110 -1.331", "H -0.723 3.869 -1.799", "H -0.164 1.530 -1.597", "H 0.636 3.123 0.051", "H -0.846 -2.498 2.439", "H -1.724 2.551 -0.042", "H 3.202 0.252 1.372", "H 2.822 1.375 0.395"]}, "run_times": ["search by a learned potential (OrbMol-v2) plus a model of solvation, 3 runs (13 to 21 atoms): 21 to 1,701 s each on 16 vCPUs (AMD EPYC).", "convergence of saddles, with the descents to their ends, by B3LYP-D4 in C-PCM water, in PySCF, 7 runs (21 atoms): 380 to 1,097 s each on 8 vCPUs (AMD EPYC, Intel Xeon).", "relaxation of the lowest candidates by B3LYP-D4 in C-PCM water, in PySCF, 2 runs (21 atoms): 198 to 226 s each on 8 vCPUs (AMD EPYC, Intel Xeon).", "vibrations by B3LYP-D4 in C-PCM water, in PySCF, 4 runs (15 to 21 atoms): 125 to 332 s each on 16 vCPUs (AMD EPYC, Intel Xeon).", "def2-TZVPD single points in PySCF, in four functionals in SMD water, and in ωB97M-V also in C-PCM and a vacuum, 12 runs (3 to 21 atoms): 18 to 412 s each on 4 vCPUs (AMD EPYC, Intel Xeon).", "relaxation of the lowest candidates by B3LYP-D4 in C-PCM water, in PySCF, 5 runs (3 to 15 atoms): 15 to 83 s each on 4 vCPUs (AMD EPYC).", "search by a learned potential (OrbMol-v2) plus a model of solvation, 3 runs (3 to 6 atoms): 10 to 25 s each on 4 vCPUs (AMD EPYC).", "vibrations by B3LYP-D4 in C-PCM water, in PySCF, 4 runs (3 to 13 atoms): 7 to 368 s each on 4 vCPUs (AMD EPYC)."]}